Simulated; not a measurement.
{"fragment": "Cl", "formula": "Cl", "covered_by": "CH3O*, 12 in the cell, or 7.9 a nm²", "face": "TaSi₂(10-12)", "about": "Part of a network of reactions for the thermal atomic layer deposition of TaSi2 on itself. The slab was cut from the crystal at rev-vdW-DF2's lattice (a = 4.800, c = 6.586 Å), and is 7.6 Å thick, with its lowest 52% of atoms held and Si outermost. In rev-vdW-DF2 it had the lowest surface energy of 24 endings of 6 low-index faces that aren't polar, each in its smallest cell, at chemical potentials midway between those of the film's equilibria with its two neighbouring solids. In rev-vdW-DF2's tests of this slab with Cl, CO and an adatom, a finer k-mesh than the energies' moved an energy of adsorption by up to 0.009 eV (0.6%), a wider cell (where the site was the same) by 0.01 eV (0.7%), and more held layers by 0.06 eV (3.8%), where the percentages are of those energies' mean size.", "method": "Plane-wave PAW DFT in our DFT code. rev-vdW-DF2 made the structures and vibrations, from starts that learned potentials proposed, and r²SCAN+rVV10, optB88-vdW and RPBE are single points on those structures. optB88-vdW is close kin to rev-vdW-DF2, so their agreement shows little. RPBE has no dispersion, so it binds large fragments too weakly, to the slab and to each other. A star marks what is adsorbed. Energies are electronic, with no zero-point energy unless they say so. PET-MAD ran with D3 dispersion. The slab is Ta27Si60, with its lowest 45 atoms held, in a cell of 1.53 nm² by 25 Å, with a dipole correction. Its k-mesh is 2×2 shifted for structures and 3×3 shifted for energies, which are extrapolated from a Gaussian smearing of 0.2 eV. Each energy had a search for lower electronic states. rev-vdW-DF2's also tested for a magnet, and the other methods have spin only where it found one. In a bond or a structure the slab's atoms are marked (s) and the layer's (l), and z is from the slab's highest atom under the layer alone. Atoms count as bonded within 1.22 times the sum of their covalent radii plus 0.1 Å, and hollows of different stacking aren't told apart. Wavenumbers are with the slab held still, so by the reduced mass the stretch of a bond to one of its atoms is too low, by up to about half where that atom is much the lighter. The layer is held still too, so the stretch of a heavy atom's bond to one of its light atoms can be several times too low. The layer's copies are spectators, and whatever the equation names is added to them. Every structure has that same count, which stay whole on the slab but are arranged anew, and its energy is taken against the layer alone, as its own search arranged it, which needn't be the lowest way. What is added can squeeze the spectators into the rest of a small cell, which can cost more than on a wide face at this coverage. Only a metal atom that is added, bare or in a complex, may bond to spectators, and not if one of its ligands is their like. Any other bond to one counts as another species, and so as another step. Whether such a layer would form, or last at a process's temperature, isn't tested here.", "the_layer_alone_in_rev-vdW-DF2": {"copies_by_their_bonds": {"O to 1 Si and 1 Ta": 7, "O to 1 Si": 5}, "it_rebuilds_the_face": "It moves atoms of the slab by up to about 1.5 Å."}, "known_errors": ["Against 9 binding energies of H, O and small molecules on Ru, Rh and Ir, derived from measurements, the mean absolute error was 0.33 eV (29% of the mean size) in rev-vdW-DF2, 0.49 (43%) in r²SCAN+rVV10, 0.33 (29%) in optB88-vdW and 0.29 (25%) in RPBE. In rev-vdW-DF2, all of them were too strong. RPBE's error is mostly that of NH₃ and two alkanes, which it binds too weakly or not at all. In rev-vdW-DF2, 7 differences between them of over 0.2 eV (0.61 on average) were 25% off, and 100% had the right sign. So rev-vdW-DF2 missed our pass mark (0.2 eV and 25%, with differences under 50% off and 85% right in sign). Trends between faces are barely tested. No measured case had a halogen, a precursor or a large ligand, or was on Mo or a compound.", "That check is of clean faces. Among spectators only two values were checked, water's binding among O on Ru and CO's barrier to burning among O on Rh (with 0.44 of a layer, against the measured 0.5), and the mean absolute error was 0.18 eV (20% of the mean size) in rev-vdW-DF2, 0.33 (37%) in r²SCAN+rVV10, 0.18 (21%) in optB88-vdW and 0.27 (30%) in RPBE. These are too few for a pass.", "A lower arrangement may exist. A fragment that is no step's reactant has seldom had such a start.", "Of 161 random states and tops on covered faces, a search twice as long from another seed found one lower by over 0.1 eV for 29 (18%), by 1.12 eV at most, and only a higher one for 25. It found one for 1 of the 2 that had none.", "In 14 random cases with no spin in the narrower cells, VASP's r²SCAN+rVV10 gave the saddles' heights over their two ends within 0.008 eV of this program's on average (1.0% of their mean size), and 0.04 eV at worst."], "search": "The learned potential PET-MAD relaxed 118 starts, and then 96 changes to the lowest. Some were set aside, as one of the slab's atoms left its site (10 starts). Another learned potential relaxed the lowest again. DFT relaxed 2 of the proposed structures.", "reaction": "Cl(g) → Cl*", "its_energy_eV": {"covered": {"rev-vdW-DF2": -3.25, "r²SCAN+rVV10": -3.34, "optB88-vdW": -3.35, "RPBE": -2.44, "range": "0.91 eV, 29% of their mean size (0.10 eV without RPBE)", "signs": "agree"}, "clean": {"rev-vdW-DF2": -3.62, "r²SCAN+rVV10": -3.72, "optB88-vdW": -3.57, "RPBE": -3.11}}, "rise_from_the_clean_face_eV": {"rev-vdW-DF2": 0.38, "r²SCAN+rVV10": 0.39, "optB88-vdW": 0.21, "RPBE": 0.67, "range": "0.46 eV, 112% of their mean size (0.18 eV without RPBE)", "signs": "agree"}, "in_rev-vdW-DF2": {"bonded": "Cl to 1 Si", "bonded_on_the_clean_face": "Cl to 1 Si and 1 Ta", "bonds_to_the_slab_Å": {"Cl1–Si(s)": [2.17]}, "bader_charge_e": -0.75, "work_function_eV": {"the_layer_alone": 3.0, "with_it": 3.21}, "to_the_nearest_spectators_Å": ["Cl1–H(l) 2.38", "Cl1–H(l) 2.50", "Cl1–H(l) 2.67"], "structure_Å": "Cl1 0.00 0.00 1.54; Si(s) 0.75 -0.58 -0.42; H(l) -0.17 -2.36 1.77; H(l) -0.42 2.46 1.55; H(l) -2.23 -1.45 1.74"}, "doubts": ["Some of these results are doubtful; see the notes after them."], "notes_on_the_results": {"doubts": ["Cl*, with the layer, moves an atom of the slab by about 1.62 Å, so it doesn't simply lie on the face as that was cut.", "In rev-vdW-DF2 1 of 2 starts of Cl* didn't stay as they were. The lowest of those moved an atom of the surface by 2.2 Å, 0.59 eV below the given state, which may be short-lived."]}, "run_times": ["a search for a fragment's layers with the learned potential PET-MAD (197 atoms): 11,168 s on 16 vCPUs (AMD EPYC).", "anneals by molecular dynamics, and relaxations with a learned potential, and not DFT (147 atoms): 72 s on one shared H100.", "relaxations with a learned potential, and not DFT, 2 runs (147 to 148 atoms): 1 to 4 s each on one shared H100.", "rev-vdW-DF2 relaxation of a slab in our DFT code, 7 runs (147 to 148 atoms): 264 to 699 s each on 16 vCPUs (AMD EPYC, Intel Xeon).", "rev-vdW-DF2 single point on a slab in our DFT code, with a search for lower electronic states, 5 runs (147 to 148 atoms): 39 to 664 s each on 16 vCPUs (AMD EPYC, Intel Xeon).", "a search for a fragment's poses with the learned potential PET-MAD (88 atoms): 91 s on 16 vCPUs (AMD EPYC).", "a search for a fragment's poses among spectators with the learned potential PET-MAD (148 atoms): 1,261 s on 16 vCPUs (AMD EPYC).", "r²SCAN+rVV10 single point on a slab in our DFT code, with a search for lower electronic states, 3 runs (147 to 148 atoms): 209 to 486 s each on 16 vCPUs (AMD EPYC, Intel Xeon).", "optB88-vdW single point on a slab in our DFT code, with a search for lower electronic states, 3 runs (147 to 148 atoms): 95 to 154 s each on 16 vCPUs (AMD EPYC).", "RPBE single point on a slab in our DFT code, with a search for lower electronic states, 3 runs (147 to 148 atoms): 88 to 94 s each on 16 vCPUs (AMD EPYC, Intel Xeon).", "rev-vdW-DF2 force constants of an adsorbate by finite differences in our DFT code (148 atoms): 305 s on 16 vCPUs (Intel Xeon)."]}